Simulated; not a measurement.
{"formula": "KTlTeF6", "space_group": "P-31c", "property": "orbital make-up of the electronic states", "method": {"name": "r²SCAN, with Löwdin's projections of the states", "program": "our DFT code", "known_error": "In our tests on 61 crystals, our DFT code and VASP agreed within 0.05 eV on a centre and 1 point on a share nine times in ten, but another choice of orbitals often changes a share by 10 to 60% of itself, and typically moves a centre by 0.1 eV, or by 0.3 for an early metal's d and 0.7 for a metal's p."}, "notes": ["Our DFT code projects the states on free atoms' orbitals, made orthogonal by Löwdin's method, and our own script averages over energy, so counts and shares are approximate.", "A shell's centre is the mean energy of the middle 80% of its filled states, over all its element's atoms, and its marks are the means around their 10% and 90% points. Its count includes its share of the bonds, so a formally empty shell has one too.", "What a shell has below the lowest energy that is counted, as in the 2s bands of N, O and F, is left out, so its count can be short.", "Energies are from the valence-band top, and states are counted down to −12 eV, or −17 for K 3p, Tl 6s and Te 5s. A shell may have gaps between its marks, so its centre is a mean and needn't be a level. Weight in a distant band can pull a mark far out, and the centre too.", "The shares of the highest filled and the lowest empty state are means over any states that are degenerate with them. Those within 0.3 eV can differ, since a flatter band nearby can outweigh that state.", "The rest of the states lies in shells that aren't named, such as most elements' outer s, or in no orbital, as between the atoms. Most metals' empty p shells aren't projected on, so their neighbours' counts and shares take in part of that weight.", "These states are calculated without spin–orbit coupling, which would split Te 5p and Tl 6p.", "The remaining notes are on the crystal's structure and ground state.", "Without spin–orbit coupling, the gap in r²SCAN of a halide of Tl or Pb is typically about 10% too narrow.", "With spin–orbit coupling a gap in r²SCAN is usually too narrow, so it needn't be nearer the real one than the gap without."], "structure": {"cell": {"a": 6.574, "c": 9.896}, "sites": [["K", "2c", "1/3", "2/3", 0.25], ["Tl", "2b", 0, 0, 0], ["Te", "2d", "2/3", "1/3", 0.25], ["F", "12i", 0.0655, 0.4018, 0.6357]], "relaxed_in": "r²SCAN", "starting_structure": "a calculated one from the Alexandria database"}, "values": {"filled_shells": {"K 3p": {"electrons_per_atom": 6.0, "centre_eV": -12.09, "lower_mark_eV": -12.1, "upper_mark_eV": -12.1}, "Tl 6s": {"electrons_per_atom": 1.9, "centre_eV": -3.01, "lower_mark_eV": -5.5, "upper_mark_eV": -1.7}, "Tl 6p": {"electrons_per_atom": 0.3, "centre_eV": -3.99, "lower_mark_eV": -5.8, "upper_mark_eV": -0.9}, "Te 5s": {"electrons_per_atom": 1.8, "centre_eV": -8.48, "lower_mark_eV": -11.4, "upper_mark_eV": -0.4}, "Te 5p": {"electrons_per_atom": 1.4, "centre_eV": -6.35, "lower_mark_eV": -6.5, "upper_mark_eV": -5.7}, "F 2p": {"electrons_per_atom": 5.6, "centre_eV": -4.11, "lower_mark_eV": -6.1, "upper_mark_eV": -2.9}}, "shares_within_0.3_eV_of_the_valence_band_top_percent": {"F 2p": 61, "Te 5s": 23, "Tl 6s": 13, "Tl 6p": 1, "the rest": 2}, "shares_within_0.3_eV_of_the_conduction_band_bottom_percent": {"Te 5p": 44, "Tl 6p": 30, "F 2p": 17, "the rest": 9}, "shares_of_the_highest_filled_state_percent": {"F 2p": 60, "Te 5s": 23, "Tl 6s": 16, "the rest": 1}, "shares_of_the_lowest_empty_state_percent": {"Te 5p": 45, "Tl 6p": 25, "F 2p": 16, "the rest": 13}}, "ground_state": {"method": "r²SCAN", "program": "our DFT code", "energy_above_hull_meV_per_atom": 113, "magnetic_order": "none"}, "notes_on_the_results": {"notes": ["The highest energy at which K 3p holds most of the states is −12.05 eV, and the next band begins 0.60 eV above that."]}, "run_times": {"this_property": ["Our DFT code, r²SCAN single point with density of states (18 atoms, 75 k-points, 600-point k-mesh for the density of states): 29 s on 16 vCPUs (Intel Xeon)."]}}